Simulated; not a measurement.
{"formula": "YPtIn5", "space_group": "P4/mmm", "property": "Bader charges", "method": {"name": "r²SCAN, with Bader's analysis of the density", "program": "our DFT code", "known_error": "In our tests on over 100 crystals, our DFT code's and VASP's mean charges of an element differed by 0.01 e in the median, and by about 0.3 e at most, in perchlorates, where our DFT code's match a calculation with all the electrons."}, "notes": ["Sites are numbered by element in the order of the structure's list, and are given only where an element's atoms differ by 0.05 e or more.", "A Bader charge is not an oxidation state: in a salt it's usually smaller, and in an alloy it also counts how the atoms share the space.", "Our own script averages the atoms' charges, and gives any maximum of the density on a bond between two like atoms of a non-metal or metalloid to those atoms.", "Electrons between the atoms, as in an electride, count as an atom's unless the density has a maximum there.", "The values leave out spin–orbit coupling."], "values": {"mean_charges_e": {"Y": 1.49, "Pt": -1.33, "In": -0.03}, "charges_of_unlike_sites_e": {"In1": -0.45, "In2": 0.07}, "mean_basin_volumes_Å3": {"Y": 16.9, "Pt": 25.1, "In": 24.3}}, "structure": {"cell": {"a": 4.685, "c": 7.443}, "sites": [["Y", "1a", 0, 0, 0], ["Pt", "1b", 0, 0, 0.5], ["In", "1c", 0.5, 0.5, 0], ["In", "4i", 0, 0.5, 0.2967]], "relaxed_in": "r²SCAN", "starting_structure": "a calculated one from the Open Quantum Materials Database"}, "ground_state": {"method": "r²SCAN", "program": "our DFT code", "energy_above_hull_meV_per_atom": 25, "magnetic_order": "none"}, "run_times": {"this_property": ["Our DFT code, r²SCAN single point with Bader charges (7 atoms, 576 k-points): 20 s on 4 vCPUs (AMD EPYC)."]}}